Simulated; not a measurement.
{"formula": "NiRhZnAl", "space_group": "F-43m", "property": "Bader charges", "method": {"name": "r²SCAN, with Bader's analysis of the density", "program": "our DFT code", "known_error": "In our tests on over 100 crystals, our DFT code's and VASP's mean charges of an element differed by 0.01 e in the median, and by about 0.3 e at most, in perchlorates, where our DFT code's match a calculation with all the electrons."}, "notes": ["A Bader charge is not an oxidation state: in a salt it's usually smaller, and in an alloy it also counts how the atoms share the space.", "Our own script averages the atoms' charges, and gives any maximum of the density on a bond between two like atoms of a non-metal or metalloid to those atoms.", "Electrons between the atoms, as in an electride, count as an atom's unless the density has a maximum there."], "values": {"mean_charges_e": {"Ni": -0.62, "Rh": -1.65, "Zn": 0.35, "Al": 1.93}, "mean_basin_volumes_Å3": {"Ni": 13.7, "Rh": 19.9, "Zn": 10.7, "Al": 5.7}}, "structure": {"cell": {"a": 5.851}, "sites": [["Ni", "4a", 0, 0, 0], ["Rh", "4b", 0.5, 0.5, 0.5], ["Zn", "4c", 0.25, 0.25, 0.25], ["Al", "4d", 0.75, 0.75, 0.75]], "relaxed_in": "r²SCAN", "starting_structure": "a calculated one from the Open Quantum Materials Database"}, "ground_state": {"method": "r²SCAN", "program": "our DFT code", "energy_above_hull_meV_per_atom": 66, "magnetic_order": "none"}, "run_times": {"this_property": ["Our DFT code, r²SCAN single point with Bader charges (4 atoms, 16×16×16 k-mesh): 12 s on 4 vCPUs (AMD EPYC)."]}}